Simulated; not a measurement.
{"formula": "ScZrZnAl", "space_group": "P4mm", "property": "Bader charges", "method": {"name": "r²SCAN, with Bader's analysis of the density", "program": "our DFT code", "known_error": "In our tests on over 100 crystals, our DFT code's and VASP's mean charges of an element differed by 0.01 e in the median, and by about 0.3 e at most, in perchlorates, where our DFT code's match a calculation with all the electrons."}, "notes": ["A Bader charge is not an oxidation state: in a salt it's usually smaller, and in an alloy it also counts how the atoms share the space.", "Our own script averages the atoms' charges, and gives any maximum of the density on a bond between two like atoms of a non-metal or metalloid to those atoms.", "Electrons between the atoms, as in an electride, count as an atom's unless the density has a maximum there."], "caution": "The crystal's structure or ground state is in some doubt; see the notes after the results.", "structure": {"cell": {"a": 3.3, "c": 6.882}, "sites": [["Sc", "1a", 0, 0, 0], ["Zr", "1a", 0, 0, 0.4831], ["Zn", "1b", 0.5, 0.5, 0.233], ["Al", "1b", 0.5, 0.5, 0.7428]], "relaxed_in": "r²SCAN", "starting_structure": "a calculated one from the Alexandria database"}, "values": {"mean_charges_e": {"Sc": 1.36, "Zr": 0.93, "Zn": -1.17, "Al": -1.12}, "mean_basin_volumes_Å3": {"Sc": 12.2, "Zr": 17.7, "Zn": 21.3, "Al": 23.7}}, "ground_state": {"method": "r²SCAN", "program": "our DFT code", "energy_above_hull_meV_per_atom": 52, "magnetic_order": "ferromagnetic", "kind_of_order_is_decided_in_this_method": false}, "notes_on_the_results": {"notes": ["The remaining notes are on the crystal's structure and ground state.", "The magnetic order is undecided, since the lowest states are too close to rank with confidence. DFT often gives a metal weak moments that the real one lacks, so this one's may not be real."]}, "run_times": {"this_property": ["Our DFT code, r²SCAN single point with Bader charges (4 atoms, 2,744 k-points, spin-polarised): 80 s on 4 vCPUs (AMD EPYC)."]}}